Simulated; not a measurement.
{"material": "amorphous SiO₂/largely crystalline HfO₂ with an oxide layer of 75% V and 25% Ge", "family": "dipole layers between amorphous silica and largely crystalline hafnia", "design": {"dopant": "Ge", "codopant": "V", "share": 75}, "added_cations_1e14_per_cm2": {"Ge": 1.81, "V": 5.44}, "method": "Learned potentials made this structure. NEP89 quenched the two films, and PET-MAD relaxed them, and then, with every mass set to 25 u, melted the middle of the stack at 5000 K, held it at 3200 K for 4.5 ps, cooled it to 1400 K in 9 ps and then to 100 K, and relaxed it. r²SCAN at 500 eV (PAW, Γ point, dipole correction) then relaxed it for up to 12 steps, towards 0.12 eV/Å. Atoms tagged 0 stayed where the potentials put them, and those tagged 2 moved as one body. The undoped stacks' and crystalline oxides' values were calculated beforehand in the DFT code, with the same PAW files. A threshold shift is the vacuum step of a blank, which is the same stack with a layer of HfO₂, less this stack's.", "check_against_measurements": "This method missed its check: for six elements, differences between mean shifts were 0.32 V off, where 0.25 was allowed and predicting no change gives 0.44. That supports a large change's direction, and not its size. The other quantities are unchecked. No measured shift was compared for Ge. No measured shift was compared for V.", "limits": "There is no silicon channel, gate metal or fixed charge, and the layer was put at the interface by hand. The potentials have no explicit long-range electrostatics. PET-MAD's energies favour large dipoles more than r²SCAN's do, so it probably exaggerates differences between layers. The slab's free faces can set its gap. The melt's height is fixed by an assumed volume for each oxide, which the added thickness mostly repeats.", "note": "This is one small glass. Its step scatters from glass to glass by 0.6 to 1.2 V, depending on the layer, so only the mean of many is a prediction. A state's shares are as the DFT code divides it among the atoms, and another division would give other shares.", "zero_of_the_shifts": "The blank only adds HfO₂ to HfO₂, which should shift nothing, yet its vacuum step lies 0.26 ± 0.05 V from that of the stack with no layer, for an unknown cause. So the zero of these shifts is unsure by about that much, and those from the blank were mostly more negative than the measured ones.", "threshold_shift_of_all_cells_V": {"mean": -0.283, "standard_error": 0.065, "cells": 126, "mean_from_the_stack_with_no_layer": -0.012}, "r2SCAN": {"vacuum_step_hafnia_less_silica_eV": -0.722, "slab_gap_eV": 1.715, "highest_filled_state_shares": {"O": 0.96, "Si": 0.0, "Hf": 0.02, "V": 0.02, "Ge": 0.0}, "lowest_empty_state_shares": {"O": 0.25, "Si": 0.01, "Hf": 0.0, "V": 0.74, "Ge": 0.0}, "threshold_shift_V": -0.905, "largest_force_left_eV_per_angstrom": 0.087, "dopants": {"Ge": {"effective_coordination_number": 4.43, "oxygen_bond_angstrom": 1.778, "share_of_its_oxygens_on_Si": 0.11, "share_of_its_oxygens_on_Hf": 0.67}, "V": {"effective_coordination_number": 3.95, "oxygen_bond_angstrom": 1.721, "share_of_its_oxygens_on_Si": 0.32, "share_of_its_oxygens_on_Hf": 0.36}}, "Si_O_Si_bridges": 44, "oxygens_on_one_Si": 8, "O_O_bonds": 0}, "structure_from_the_learned_potentials": {"cell_angstrom": [10.5, 10.5, 30.0], "elements": "O O O Si O Si Si Si O O O O O O Si O Si Si O O O O O O Si O Si O O Si Si Si O Si O O O Si Si O O O O O O O O Si O O O Si O Si O O O O O O Si O Si O Si O Si O Si O Si O O O O O O O Hf O O O O O O Hf Hf Hf O Hf O Hf O O Hf O O O O O O O O O O Hf O O Hf O O O O Hf O Hf Hf O O O O Hf O Hf O O Hf O O O Hf Hf O O Hf Hf Hf Hf O Hf Hf O O Hf O V O O V O V O O Ge O V O O O O O O O O O O O O Ge V V", "tags": "101000111111111001111000110001010101111100111011101011100000001001110000112112112122122211111222121211211222112211112222212112211111212222212221111111111111111111111111111", "positions_angstrom": [[3.122, 8.834, 14.288], [4.009, 0.845, 5.802], [1.961, 1.852, 12.111], [4.506, 9.771, 5.917], [3.148, 3.468, 6.27], [2.521, 4.906, 6.866], [3.233, 5.054, 9.846], [9.368, 2.912, 9.246], [6.673, 7.645, 11.28], [9.447, 5.528, 10.956], [6.11, 1.235, 18.828], [9.15, 8.1, 12.249], [1.72, 5.417, 10.343], [3.891, 9.098, 11.888], [6.208, 3.014, 11.993], [4.399, 2.02, 8.162], [7.486, 9.611, 6.108], [4.349, 2.252, 9.756], [2.643, 3.369, 14.248], [3.742, 0.861, 10.344], [7.818, 10.193, 11.608], [7.993, 0.663, 5.967], [10.472, 0.589, 6.352], [8.596, 8.468, 5.694], [4.677, 10.226, 11.006], [7.073, 5.537, 9.795], [9.773, 7.464, 6.25], [3.448, 8.718, 5.206], [9.188, 4.302, 8.38], [1.503, 9.112, 14.317], [3.411, 1.947, 6.865], [8.013, 4.756, 10.849], [0.634, 7.739, 5.361], [0.509, 2.402, 11.618], [2.069, 1.305, 7.523], [0.989, 9.245, 12.782], [0.801, 6.595, 12.436], [8.0, 8.625, 11.226], [0.515, 5.341, 11.459], [8.344, 3.211, 10.442], [2.666, 6.396, 6.158], [0.243, 10.16, 8.747], [8.632, 8.648, 9.733], [3.386, 3.475, 10.182], [0.487, 3.915, 12.197], [9.349, 5.873, 6.177], [5.733, 9.805, 9.86], [0.26, 8.05, 11.974], [0.561, 8.176, 10.379], [8.902, 1.745, 8.246], [5.786, 2.552, 10.464], [9.834, 4.478, 6.891], [4.472, 5.9, 10.543], [8.372, 0.885, 12.55], [0.285, 2.554, 9.981], [1.863, 9.152, 7.046], [10.144, 7.732, 7.827], [6.03, 9.548, 5.336], [9.42, 3.087, 6.086], [0.948, 4.583, 7.04], [9.185, 1.55, 6.645], [3.348, 5.159, 8.223], [5.927, 6.603, 10.202], [7.209, 9.273, 7.671], [2.166, 7.961, 5.932], [7.286, 2.044, 12.693], [10.143, 8.689, 9.143], [9.984, 7.66, 17.397], [1.078, 0.036, 7.407], [4.611, 9.432, 7.515], [5.838, 8.989, 8.469], [5.655, 7.423, 8.858], [9.189, 5.94, 15.033], [1.949, 2.465, 16.547], [1.576, 4.279, 24.742], [1.319, 10.493, 15.147], [8.186, 0.871, 20.816], [4.015, 0.77, 24.792], [9.701, 0.753, 19.359], [3.646, 2.516, 18.893], [1.611, 2.533, 22.785], [0.401, 0.789, 21.139], [1.575, 0.779, 24.738], [6.828, 7.774, 24.742], [8.519, 9.554, 19.079], [5.453, 4.274, 23.268], [0.205, 4.276, 23.266], [8.121, 6.022, 24.366], [0.444, 4.272, 21.149], [6.958, 2.49, 20.438], [0.481, 9.536, 19.243], [1.725, 5.905, 20.699], [4.889, 2.371, 16.474], [4.018, 4.272, 24.792], [5.452, 0.772, 23.27], [9.266, 0.775, 24.794], [5.679, 7.793, 21.212], [1.613, 9.524, 22.784], [8.221, 4.109, 20.713], [9.269, 4.274, 24.792], [3.43, 6.498, 19.729], [0.695, 7.754, 21.091], [9.584, 2.527, 22.976], [5.845, 9.425, 14.476], [5.666, 4.29, 21.106], [8.119, 9.522, 24.368], [9.589, 9.527, 22.978], [4.336, 2.522, 22.979], [7.136, 9.567, 20.58], [2.956, 4.225, 20.659], [6.863, 6.025, 22.783], [9.587, 6.025, 22.973], [2.903, 0.852, 20.695], [4.534, 4.665, 19.391], [5.678, 9.175, 19.063], [9.72, 4.281, 19.241], [8.118, 2.524, 24.369], [4.338, 9.521, 22.976], [6.864, 9.519, 22.785], [6.828, 4.276, 24.739], [1.577, 7.773, 24.736], [4.385, 0.39, 19.351], [1.614, 6.021, 22.78], [6.859, 2.416, 17.288], [0.536, 5.932, 19.183], [4.338, 6.022, 22.976], [0.202, 0.778, 23.269], [3.416, 9.023, 19.898], [2.772, 0.22, 17.712], [3.673, 4.628, 17.429], [1.705, 9.638, 20.732], [1.821, 2.557, 20.687], [9.269, 7.772, 24.789], [5.574, 0.682, 21.116], [0.205, 7.773, 23.264], [5.456, 7.772, 23.269], [2.869, 6.021, 24.364], [2.868, 2.524, 24.367], [4.018, 7.771, 24.793], [7.225, 5.979, 20.624], [2.869, 9.521, 24.366], [6.861, 2.523, 22.786], [6.825, 0.773, 24.739], [9.718, 7.779, 19.316], [9.838, 1.409, 12.139], [7.422, 9.924, 15.147], [7.582, 3.581, 15.877], [10.48, 0.735, 17.353], [1.506, 0.767, 16.717], [6.956, 4.481, 12.072], [9.203, 4.234, 15.672], [5.782, 6.345, 19.159], [8.554, 6.022, 19.124], [9.672, 7.42, 15.759], [8.244, 8.508, 15.552], [4.4, 9.857, 13.558], [8.228, 7.798, 20.872], [6.2, 3.722, 18.699], [0.637, 7.938, 14.967], [5.352, 0.354, 12.349], [10.006, 3.234, 14.733], [3.693, 0.84, 14.173], [8.478, 0.206, 14.042], [4.79, 3.086, 12.786], [0.492, 2.542, 19.249], [9.9, 4.25, 17.231], [7.194, 0.491, 16.388], [8.436, 2.391, 18.721], [4.721, 7.765, 19.715], [3.255, 2.336, 13.251], [3.504, 2.986, 17.195]]}, "structure_after_r2SCAN": {"cell_angstrom": [10.5, 10.5, 30.0], "elements": "O O O Si O Si Si Si O O O O O O Si O Si Si O O O O O O Si O Si O O Si Si Si O Si O O O Si Si O O O O O O O O Si O O O Si O Si O O O O O O Si O Si O Si O Si O Si O Si O O O O O O O Hf O O O O O O Hf Hf Hf O Hf O Hf O O Hf O O O O O O O O O O Hf O O Hf O O O O Hf O Hf Hf O O O O Hf O Hf O O Hf O O O Hf Hf O O Hf Hf Hf Hf O Hf Hf O O Hf O V O O V O V O O Ge O V O O O O O O O O O O O O Ge V V", "tags": "101000111111111001111000110001010101111100111011101011100000001001110000112112112122122211111222121211211222112211112222212112211111212222212221111111111111111111111111111", "positions_angstrom": [[3.068, 8.556, 14.298], [4.009, 0.845, 5.802], [1.894, 1.748, 12.169], [4.506, 9.771, 5.917], [3.148, 3.468, 6.27], [2.521, 4.906, 6.866], [3.182, 5.015, 9.844], [9.328, 2.91, 9.262], [6.615, 7.623, 11.278], [9.376, 5.39, 11.008], [5.905, 0.701, 19.126], [9.075, 7.986, 12.236], [1.654, 5.339, 10.345], [3.825, 8.981, 11.852], [6.094, 2.908, 12.068], [4.399, 2.02, 8.162], [7.486, 9.611, 6.108], [4.284, 2.189, 9.768], [2.563, 3.071, 14.446], [3.665, 0.789, 10.328], [7.778, 10.133, 11.671], [7.993, 0.663, 5.967], [10.472, 0.589, 6.352], [8.596, 8.468, 5.694], [4.605, 10.161, 11.014], [7.007, 5.494, 9.841], [9.773, 7.464, 6.25], [3.448, 8.718, 5.206], [9.188, 4.302, 8.38], [1.44, 8.745, 14.501], [3.411, 1.947, 6.865], [7.912, 4.666, 10.889], [0.634, 7.739, 5.361], [0.44, 2.329, 11.698], [2.069, 1.305, 7.523], [0.853, 9.042, 13.012], [0.734, 6.5, 12.436], [7.954, 8.585, 11.232], [0.455, 5.237, 11.477], [8.231, 3.149, 10.403], [2.666, 6.396, 6.158], [0.243, 10.16, 8.747], [8.61, 8.648, 9.743], [3.335, 3.434, 10.166], [0.478, 3.842, 12.278], [9.349, 5.873, 6.177], [5.696, 9.786, 9.872], [0.187, 7.962, 12.018], [0.523, 8.202, 10.435], [8.902, 1.745, 8.246], [5.695, 2.46, 10.533], [9.834, 4.478, 6.891], [4.41, 5.885, 10.532], [8.294, 0.808, 12.657], [0.204, 2.526, 10.063], [1.863, 9.152, 7.046], [10.144, 7.732, 7.827], [6.03, 9.548, 5.336], [9.42, 3.087, 6.086], [0.948, 4.583, 7.04], [9.185, 1.55, 6.645], [3.348, 5.159, 8.223], [5.87, 6.585, 10.204], [7.209, 9.273, 7.671], [2.166, 7.961, 5.932], [7.201, 1.965, 12.754], [10.128, 8.691, 9.161], [9.734, 7.279, 17.645], [1.078, 0.036, 7.407], [4.611, 9.432, 7.515], [5.838, 8.989, 8.469], [5.655, 7.423, 8.858], [9.072, 5.564, 15.374], [1.774, 1.991, 16.812], [1.292, 3.758, 25.093], [1.26, 10.052, 15.442], [7.932, 0.362, 21.134], [3.731, 0.248, 25.142], [9.452, 0.236, 19.683], [3.484, 2.001, 19.185], [1.327, 2.011, 23.136], [0.128, 0.265, 21.483], [1.291, 0.258, 25.089], [6.544, 7.252, 25.093], [8.264, 9.041, 19.41], [5.168, 3.752, 23.619], [-0.08, 3.754, 23.617], [7.837, 5.501, 24.717], [0.159, 3.769, 21.482], [6.695, 1.978, 20.767], [0.24, 9.029, 19.573], [1.446, 5.392, 21.042], [4.713, 1.886, 16.755], [3.734, 3.75, 25.143], [5.168, 0.25, 23.62], [8.981, 0.253, 25.145], [5.412, 7.281, 21.563], [1.329, 9.002, 23.135], [7.957, 3.597, 21.037], [8.984, 3.752, 25.143], [3.179, 5.979, 20.12], [0.429, 7.241, 21.424], [9.3, 2.005, 23.327], [5.809, 9.221, 14.442], [5.389, 3.757, 21.443], [7.835, 9.0, 24.718], [9.305, 9.006, 23.329], [4.052, 2.0, 23.33], [6.889, 9.055, 20.92], [2.66, 3.692, 20.939], [6.578, 5.503, 23.134], [9.303, 5.503, 23.324], [2.626, 0.353, 20.981], [4.281, 4.144, 19.73], [5.431, 8.656, 19.412], [9.466, 3.771, 19.565], [7.834, 2.002, 24.72], [4.053, 8.999, 23.327], [6.58, 8.997, 23.136], [6.543, 3.754, 25.09], [1.293, 7.251, 25.087], [4.158, -0.119, 19.686], [1.329, 5.499, 23.131], [6.652, 1.94, 17.616], [0.281, 5.443, 19.503], [4.054, 5.5, 23.327], [-0.083, 0.256, 23.62], [3.168, 8.518, 20.254], [2.574, -0.259, 18.026], [3.47, 4.12, 17.755], [1.443, 9.125, 21.078], [1.526, 2.035, 21.054], [8.985, 7.251, 25.14], [5.311, 0.18, 21.441], [-0.08, 7.252, 23.615], [5.172, 7.25, 23.62], [2.584, 5.5, 24.715], [2.583, 2.002, 24.718], [3.733, 7.25, 25.144], [6.974, 5.464, 20.965], [2.585, 8.999, 24.717], [6.577, 2.001, 23.137], [6.54, 0.251, 25.09], [9.463, 7.266, 19.598], [9.757, 1.36, 12.239], [7.372, 9.652, 15.203], [7.425, 3.162, 16.261], [10.298, 0.227, 17.663], [1.324, 0.297, 17.028], [6.849, 4.377, 12.101], [9.028, 3.848, 16.005], [5.526, 5.828, 19.515], [8.296, 5.512, 19.441], [9.611, 7.085, 15.97], [8.3, 8.255, 15.49], [4.313, 9.632, 13.56], [7.976, 7.281, 21.185], [5.976, 3.214, 19.041], [0.628, 7.528, 15.182], [5.235, 0.253, 12.389], [9.815, 2.891, 15.004], [3.566, 0.572, 14.217], [8.339, 0.116, 14.146], [4.682, 2.941, 12.884], [0.241, 2.021, 19.586], [9.745, 3.784, 17.552], [7.098, 0.07, 16.546], [8.215, 1.896, 19.033], [4.465, 7.25, 20.061], [3.173, 2.125, 13.367], [3.324, 2.475, 17.505]]}, "run_times": ["melt and quench of 2 cells with the learned potential PET-MAD, 64 runs (171 atoms): 2,425 to 5,981 s each on 4 vCPUs (AMD EPYC, Intel Xeon).", "r²SCAN relaxation, 128 runs (171 atoms): 120 to 1,253 s each on 16 vCPUs (AMD EPYC, Intel Xeon).", "HSE06 single point, 4 runs (171 atoms): 640 to 1,909 s each on 16 vCPUs (AMD EPYC, Intel Xeon)."]}